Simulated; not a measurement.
{"formula": "Ni3PtN", "space_group": "Pm-3m", "property": "Bader charges", "method": {"name": "r²SCAN, with Bader's analysis of the density", "program": "our DFT code", "known_error": "In our tests on over 100 crystals, our DFT code's and VASP's mean charges of an element differed by 0.01 e in the median, and by about 0.3 e at most, in perchlorates, where our DFT code's match a calculation with all the electrons."}, "notes": ["A Bader charge is not an oxidation state: in a salt it's usually smaller, and in an alloy it also counts how the atoms share the space.", "Our own script averages the atoms' charges, and gives any maximum of the density on a bond between two like atoms of a non-metal or metalloid to those atoms.", "Electrons between the atoms, as in an electride, count as an atom's unless the density has a maximum there.", "The values leave out spin–orbit coupling."], "caution": "The crystal's structure or ground state is in some doubt; see the notes after the results.", "structure": {"cell": {"a": 3.772}, "sites": [["Ni", "3c", 0, 0.5, 0.5], ["Pt", "1a", 0, 0, 0], ["N", "1b", 0.5, 0.5, 0.5]], "relaxed_in": "r²SCAN", "starting_structure": "a calculated one from the Alexandria database"}, "values": {"mean_charges_e": {"Ni": 0.62, "Pt": -0.67, "N": -1.19}, "mean_basin_volumes_Å3": {"Ni": 9.2, "Pt": 18.4, "N": 7.6}}, "ground_state": {"method": "r²SCAN", "program": "our DFT code", "energy_above_hull_meV_per_atom": 42, "magnetic_order": "ferromagnetic"}, "notes_on_the_results": {"notes": ["The remaining notes are on the crystal's structure and ground state.", "DFT often gives a metal weak moments that the real one lacks, so this one's may not be real."]}, "run_times": {"this_property": ["Our DFT code, r²SCAN single point with Bader charges (5 atoms, 2,048 k-points, spin-polarised): 23 s on 4 vCPUs (AMD EPYC)."]}}